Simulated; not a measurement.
{"formula": "NaYTe4O10", "space_group": "P4_2/nbc", "property": "relaxed structure and ground state", "method": {"name": "r²SCAN+D3", "program": "dft", "in_general": "The crystal is relaxed with density functional theory in a plane-wave PAW code, using r²SCAN+D3, with spin. That is r²SCAN, a meta-GGA functional, with the D3(BJ) correction for dispersion forces. DFT starts from a learned potential's guess (PET-MAD or PET-OMat) where that lies near the starting structure, and from the starting structure too where the guess goes far. A few collinear magnetic orders are tried wherever a moment survives, and the relaxation keeps the starting symmetry unless such an order lowers it. All this is at 0 K, for perfectly ordered crystals, without zero-point energy, spin–orbit coupling or a Hubbard U. D3 adds an attraction between pairs of atoms, whose strength goes by their elements and their numbers of neighbours. It is used with Becke–Johnson damping and without its three-body term. D4 has one, but its pair terms differ too, since they depend on charges and have other fitted numbers. In the binding between layers, chains or molecules, that difference outweighed the triples in about half of 38 crystals that we compared. For some elements the pairs' strength can change abruptly with the number of neighbours, which put steps of up to 75 meV per atom in the energies of their measured crystals as we scaled the cells. Such steps turned up with Cr, Mn, Fe, Co, Ni, Ge, Mo, Tc, Ru, Pd, In, Sn, W, Re, Tl and Pb, though seldom with some of them."}, "values": {"volume_Å3_per_atom": 16.63, "density_g_per_cm3": 4.88, "formation_energy_eV_per_atom": -1.717, "band_gap_eV": 3.75, "least_direct_gap_eV": 3.76, "magnetic_order": "none"}, "structure": {"origin_choice": 2, "cell": {"a": 8.923, "c": 13.367}, "sites": [["Na", "4c", 0.25, 0.25, 0.25], ["Y", "4a", 0.25, 0.25, 0], ["Te", "16k", 0.0355, 0.5581, 0.1208], ["O", "8j", 0.5485, 0.5485, 0.25], ["O", "16k", 0.029, 0.125, 0.9479], ["O", "16k", 0.0927, 0.17, 0.3711]], "relaxed_in": "r²SCAN+D3", "starting_structure": "a measured one from the Crystallography Open Database", "before_relaxation": {"space_group": "P4_2/nbc", "origin_choice": 2, "cell": {"a": 8.934, "c": 13.485}, "sites": [["Na", "4c", 0.25, 0.25, 0.25], ["Y", "4a", 0.25, 0.25, 0], ["Te", "16k", 0.0348, 0.5557, 0.1218], ["O", "8j", 0.5466, 0.5466, 0.25], ["O", "16k", 0.03, 0.1254, 0.9464], ["O", "16k", 0.0924, 0.1694, 0.3716]]}}, "measured": ["Measured at 298 K: a = 8.934 Å and c = 13.485 Å (Kim et al., Inorganic Chemistry, 2014; COD 4341953). The relaxed volume is 1.1% smaller. In the measured cell, the relaxed fractional coordinates put every atom within 0.03 Å of its measured place."], "notes_on_the_results": {"notes": ["Relaxed NaYTe₄O₁₀: space group P4_2/nbc, 64 atoms in the primitive cell, 16.63 Å³ per atom, 4.88 g/cm³", "Neighbours: Na has 6 O (4 at 2.26 and 2 at 2.54 Å). Y has 8 O (4 at 2.33 and 4 at 2.37 Å). Te has 4 O (3 at 1.86 to 1.98 and 1 at 2.45 Å) [TeO₃ trigonal pyramid]. O1 has 2 Te at 1.98 Å (135° apart) and 1 Na at 2.54 Å. O2 has 2 Te at 1.88 and 2.45 Å and 1 Y at 2.37 Å. O3 has 1 Te at 1.86 Å, 1 Na at 2.26 Å and 1 Y at 2.33 Å. The shortest Na–Y distance is 3.34 Å.", "Formation energy: −1.717 eV per atom, from bcc Na (space group Im-3m), hcp Y (space group P6_3/mmc, ferromagnetic in r²SCAN+D3, unlike the real metal; the moments lower it by about 40 meV per atom), trigonal Te (space group P3_121) and O₂ molecules.", "Magnetism: no moments survive from a start with parallel spins.", "Band gap (r²SCAN+D3): 3.75 eV, indirect, from a point near k = (0, 0, 0.22) to Γ. At their nearest, the two edges' k-points lie 0.10 Å⁻¹ apart. The least direct gap is 3.76 eV, at Γ. Here k is in the reciprocal axes of the conventional cell."]}, "run_times": {"this_calculation": ["The learned potential PET-MAD, first guess at the structure, which DFT may not use (64 atoms): 19 s on 4 vCPUs (AMD EPYC).", "r²SCAN+D3 single point, 2 runs (64 atoms): 14 s (36 k-points) and 24 s (8 k-points, spin-polarised) on 16 vCPUs (AMD EPYC).", "r²SCAN+D3 relaxation (64 atoms, 8 k-points, 7 steps): 28 s on 16 vCPUs (AMD EPYC).", "r²SCAN+D3 single point with band energies, 2 runs (64 atoms, 8 k-points): 20 s (bands at 14 k-points) and 43 s (bands at 46 k-points) on 16 vCPUs.", "s-dftd3, D3 dispersion energies at several volumes (64 atoms): 1 s on 4 vCPUs (AMD EPYC).", "Together these used 36 vCPU-minutes."]}}